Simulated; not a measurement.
{"formula": "Tm2ZnS4", "space_group": "Pnma", "property": "electronic permittivity and Born charges", "method": {"name": "HSE06 perturbation theory, with the ions held, on the structure from r²SCAN", "program": "our DFT code", "known_error": "In our tests of HSE06 on 19 crystals without moments, the electronic permittivity was typically 2% from the measured one, and at worst 35% too low, but no tested crystal had 4f in the core."}, "notes": ["The indices and the reflectance, at normal incidence, hold well below the gap and above the vibrations, and the polarisability is by Clausius and Mossotti's relation. A single permittivity is a mean over directions, and the single index and the reflectance follow from the mean electronic permittivity. The principal indices are listed lowest first, and the birefringence is their spread.", "Tensors have x along a and y in the plane of a and b, and a Born tensor is that of the atom at its site's listed position, with a row for each direction of the field. An element's sites are numbered in the structure's order.", "The structure's stability wasn't tested in HSE06.", "The remaining notes are on the crystal's structure and ground state.", "Tm is calculated as trivalent, with its 4f electrons held in the core, so their moment and levels are left out. Its PAW file is pslibrary's, regenerated with an added f projector that was set by agreement with VASP.", "Tm's empty 4f level may really lie below the conduction band, and narrow the gap.", "The gap in r²SCAN is usually too narrow, unless a real 4f level lies inside it."], "caution": "Some of these results are doubtful; see the notes after them.", "structure": {"cell": {"a": 13.311, "b": 7.748, "c": 6.253}, "sites": [["Tm", "4a", 0, 0, 0], ["Tm", "4c", 0.2345, 0.25, 0.4962], ["Zn", "4c", 0.4084, 0.25, 0.912], ["S", "4c", 0.0707, 0.25, 0.7442], ["S", "4c", 0.4099, 0.25, 0.2761], ["S", "8d", 0.1681, 0.5121, 0.2436]], "relaxed_in": "r²SCAN", "starting_structure": "a measured one from the Crystallography Open Database"}, "values": {"electronic_permittivity": 5.23, "refractive_index": 2.29, "principal_refractive_indices": [2.277, 2.288, 2.293], "birefringence": 0.015, "reflectance_below_the_gap": 0.153, "electronic_polarisability_Å3_per_formula_unit": 22.5, "electronic_permittivity_tensor": [[5.19, 0, 0], [0, 5.23, 0], [0, 0, 5.26]], "born_charges_e": [{"site": "Tm1", "mean": 3.65, "tensor": [[3.52, -0.57, 0.19], [-0.53, 4.03, -0.46], [0.21, -0.4, 3.41]]}, {"site": "Tm2", "mean": 4.08, "tensor": [[4.44, 0, 0.17], [0, 4.08, 0], [0.1, 0, 3.72]]}, {"site": "Zn", "mean": 1.89, "tensor": [[1.64, 0, 0], [0, 1.72, 0], [0, 0, 2.32]]}, {"site": "S1", "mean": -2.42, "tensor": [[-2.76, 0, 0.71], [0, -2.2, 0], [0.7, 0, -2.3]]}, {"site": "S2", "mean": -2.35, "tensor": [[-2.22, 0, -0.03], [0, -2.16, 0], [-0.05, 0, -2.68]]}, {"site": "S3", "mean": -2.43, "tensor": [[-2.3, 0.19, -0.29], [0.16, -2.74, 0.6], [-0.31, 0.63, -2.24]]}]}, "ground_state": {"method": "r²SCAN", "program": "our DFT code", "energy_above_hull_meV_per_atom": 10, "magnetic_order_without_4f_moments": "none"}, "notes_on_the_results": {"notes": ["The field's k-mesh was a little too coarse. So HSE06's response is corrected by two thirds of the change that r²SCAN shows from that mesh to a converged one, since HSE06's electronic permittivity changed by about that share in our tests. Uncorrected, the mean electronic permittivity is 5.12.", "The remaining notes are on the crystal's structure and ground state.", "Learned potentials relaxed some other structures of this formula and put them higher, and DFT didn't calculate them, so one may still be lower."]}, "run_times": {"this_property": ["Our DFT code, HSE06 single point (28 atoms, 8 k-points): 2.1 min on 16 vCPUs (AMD EPYC).", "Our DFT code, HSE06 DFPT permittivity and Born charges with their ground state (28 atoms, 8 k-points): 11 min on 32 vCPUs (AMD EPYC).", "Our DFT code, r²SCAN DFPT permittivity and Born charges with their ground state, 2 runs (28 atoms): 2.0 min (8 k-points) and 5.2 min (24 k-points, 192-point k-mesh for the field's response in a reduced basis) on 16 vCPUs (AMD EPYC).", "Together these used 8.5 vCPU-hours."]}}